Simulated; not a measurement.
{"formula": "SrCa3Zn2", "space_group": "P4mm", "property": "orbital make-up of the electronic states", "method": {"name": "r²SCAN, with Löwdin's projections of the states", "program": "our DFT code", "known_error": "In our tests on 61 crystals, our DFT code and VASP agreed within 0.05 eV on a centre and 1 point on a share nine times in ten, but another choice of orbitals often changes a share by 10 to 60% of itself, and typically moves a centre by 0.1 eV, or by 0.3 for an early metal's d and 0.7 for a metal's p."}, "notes": ["Our DFT code projects the states on free atoms' orbitals, made orthogonal by Löwdin's method, and our own script averages over energy, so counts and shares are approximate.", "A shell's centre is the mean energy of the middle 80% of its filled states, over all its element's atoms, and its marks are the means around their 10% and 90% points. Its count includes its share of the bonds, so a formally empty shell has one too.", "In our tests against measurement (in arXiv:1505.05245 and arXiv:2007.11150), r²SCAN put the d states of Zn and Cd 1.6 to 3.2 eV too high.", "Energies are from the Fermi level, and states are counted down to −17 eV. A shell may have gaps between its marks, so its centre is a mean and needn't be a level. Weight in a distant band can pull a mark far out, and the centre too.", "Densities of states are of both spins, and are converged to about 5%, except beside narrow peaks and in dips. Those at the Fermi level are averaged over about 0.1 eV, so beside a steep edge they take in its tail.", "The rest of the states lies in shells that aren't named, such as most elements' outer s, or in no orbital, as between the atoms. Most metals' empty p shells aren't projected on, so their neighbours' counts and shares take in part of that weight.", "The empty d shells of Sr and Ca are projected on for the shares, and not for the counts.", "The d shells of Sr and Ca are wide enough to take in part of the neighbours' states, so their weight at the Fermi level can be too high."], "structure": {"cell": {"a": 3.774, "c": 13.443}, "sites": [["Sr", "1a", 0, 0, 0], ["Ca", "1a", 0, 0, 0.2724], ["Ca", "1b", 0.5, 0.5, 0.4947], ["Ca", "1b", 0.5, 0.5, 0.7551], ["Zn", "1a", 0, 0, 0.625], ["Zn", "1b", 0.5, 0.5, 0.1479]], "relaxed_in": "r²SCAN", "starting_structure": "a calculated one from the Open Quantum Materials Database"}, "values": {"filled_shells": {"Zn 3d": {"electrons_per_atom": 10.0, "centre_eV": -7.13, "lower_mark_eV": -7.2, "upper_mark_eV": -7.1}}, "states_at_the_fermi_level_per_eV_per_atom": 0.77, "mean_states_per_eV_per_atom_in_ranges_from_the_fermi_level": {"−1.5 to 0 eV": 0.64, "−0.3 to 0 eV": 0.88, "0 to 0.3 eV": 0.77, "0 to 1.5 eV": 0.81}, "shares_at_the_fermi_level_percent": {"Ca 3d": 44, "Sr 4d": 22, "the rest": 33}, "states_at_the_fermi_level_per_eV_per_atom_of_its_element": {"Sr 4d": 1.02, "Ca 3d": 0.68, "Zn 3d": 0.007}}, "ground_state": {"method": "r²SCAN", "program": "our DFT code", "energy_above_hull_meV_per_atom": 19, "magnetic_order": "none"}, "notes_on_the_results": {"notes": ["Within 1.5 eV of the Fermi level the density of states, per eV and atom and averaged over about 0.1 eV, is highest (1.26) at the upper end of that range. Within 1.5 eV of the Fermi level it is lowest (0.40) at −1.20 eV."]}, "run_times": {"this_property": ["Our DFT code, r²SCAN single point with density of states, 2 runs (6 atoms, 300 k-points, 1,445-point k-mesh for the density of states): 50 to 61 s each on 4 vCPUs (AMD EPYC).", "Of these, the runs added for the analysis of the shells (methods run: r²SCAN) used 3.3 vCPU-minutes.", "Of these, the runs added for the analysis of the Fermi level (methods run: r²SCAN) used 4.1 vCPU-minutes.", "A calculation may also rest on runs that weren't added for it."]}}